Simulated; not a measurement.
{"formula": "SrP2", "space_group": "P2_1/m", "property": "electric field gradients and quadrupole couplings", "method": {"name": "r²SCAN", "program": "dft", "known_error": "In our tests on 74 crystals, 83 quadrupole couplings of various elements lay typically 10% from the measured ones, and within 25% four times in five, though small ones can be far off."}, "notes": ["The gradients are for atoms at rest. Vzz is the tensor's principal value of largest size. A coupling is the size of eQVzz/h, for the isotope's tabulated quadrupole moment Q (Stone, IAEA, INDC(NDS)-0833, 2021). A site's number counts its element's sites in the structure's order."], "caution": "Some of these results are doubtful; see the notes after them.", "structure": {"cell": {"a": 4.329, "b": 3.73, "c": 8.718, "beta": 99.71}, "sites": [["Sr", "2e", 0.0753, 0.25, 0.2251], ["P", "2e", 0.4805, 0.25, 0.9275], ["P", "2e", 0.652, 0.25, 0.4843]], "relaxed_in": "r²SCAN", "starting_structure": "a calculated one from the Alexandria database"}, "values": {"sites": {"Sr": {"Vzz_1e21_V_per_m2": -1.19, "asymmetry": 0.37, "Vzz_axis": "at 31° to its shortest bond (to P)", "isotope": "87Sr", "quadrupole_coupling_size_MHz": 8.75, "highest_NQR_line_MHz": 1.44}, "P1": {"Vzz_1e21_V_per_m2": 10.1, "asymmetry": 0.64}, "P2": {"Vzz_1e21_V_per_m2": -11.8, "asymmetry": 0.7}}}, "ground_state": {"method": "r²SCAN", "program": "dft", "energy_above_hull_meV_per_atom": 95, "magnetic_order": "none"}, "notes_on_the_results": {"notes": ["At P1 and P2, a coarser mesh of k-points may change the gradient by up to a quarter, or by 0.04 × 10²¹ V/m² where it is small.", "The remaining notes are on the crystal's structure and ground state.", "The crystal lies 95 meV per atom above another structure of this formula, one from the Materials Project in space group P2_1/c."]}, "run_times": {"this_property": ["r²SCAN single point with electric field gradients, 2 runs (6 atoms): 8 s (1,344 k-points) and 16 s (2,816 k-points) on 16 vCPUs (Intel Xeon)."]}}